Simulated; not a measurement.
{"series": "Ions by the loss of C5Me5 from Ti(C5Me5)(OMe)ₙ, in the gas", "what_changes": "the number of OMe ligands, n", "about": "These values are gathered from the members' own records, and the series may have further members that aren't given here. A pair of members is compared in the methods that have both. The methods disagree on it if two put it in opposite orders, each by more than any stated margin, and it's otherwise too close to tell if one is within that margin. Signs are counted likewise. A percentage is null where the mean size is within the margin. Agreement between methods doesn't show that they're right.", "quantities": [{"quantity": "the threshold at 0 K of dissociative attachment, with the electron on what is lost, in eV", "methods_and_checks": ["A threshold is the least energy that an electron has to bring for the parts at rest, with no barrier or resonance calculated, and a negative one means that the step gives out energy. Single points in PySCF, in a triple-zeta basis with diffuse functions (quadruple zeta for CCSD(T)), on ωB97X-D3(BJ) structures, with a shared spin–orbit shift and, unless the value is vertical, zero-point energy. A member may never have been made. Each ion has the lowest form that any start reached. Other isomers weren't searched for, and may lie lower. Thresholds of attachment aren't checked against measurements."], "members": [{"member": "e⁻ + Ti(C5Me5) → Ti + C5Me5⁻", "note": "The methods disagree on the spin of Ti: the quintet is lower in r²SCAN-D4, by up to 0.37 eV. The relaxed Ti is taken as the triplet in every method. The doublet of Ti(C5Me5) lies too close to its quartet to be sure of its spin.", "ωB97M-V": 1.87, "PBE0-D3(BJ)": 2.36, "r²SCAN-D4": 2.67, "B2GP-PLYP-D3(BJ)": 2.0}, {"member": "e⁻ + Ti(C5Me5)(OMe) → Ti(OMe) + C5Me5⁻", "note": "The methods disagree on the spin of Ti(OMe): the doublet is lower in ωB97M-V, by up to 0.06 eV. The relaxed Ti(OMe) is taken as the quartet in every method.", "ωB97M-V": 3.06, "PBE0-D3(BJ)": 3.06, "r²SCAN-D4": 3.02, "B2GP-PLYP-D3(BJ)": 3.26}, {"member": "e⁻ + Ti(C5Me5)(OMe)2 → Ti(OMe)2 + C5Me5⁻", "ωB97M-V": 2.63, "PBE0-D3(BJ)": 2.61, "r²SCAN-D4": 2.63, "B2GP-PLYP-D3(BJ)": 2.72}, {"member": "e⁻ + Ti(C5Me5)(OMe)3 → Ti(OMe)3 + C5Me5⁻", "ωB97M-V": 1.59, "PBE0-D3(BJ)": 1.62, "r²SCAN-D4": 1.81, "B2GP-PLYP-D3(BJ)": 1.97}], "agreement": {"margin": 0.05, "all methods": {"on_each_member's_sign": {"agree": 4, "disagree": 0}, "on_each_pair's_order": {"agree": 4, "disagree": 0, "too_close_to_tell": 2}}, "PBE0-D3(BJ) against ωB97M-V": {"on_each_member's_sign": {"agree": 4, "disagree": 0}, "on_each_pair's_order": {"agree": 6, "disagree": 0}, "mean_difference": 0.125, "mean_absolute_difference_as_percent_of_the_mean_size": 5.9, "mean_absolute_difference_in_changes_between_members_as_percent_of_their_mean_size": 30.2}, "r²SCAN-D4 against ωB97M-V": {"on_each_member's_sign": {"agree": 4, "disagree": 0}, "on_each_pair's_order": {"agree": 5, "disagree": 0, "too_close_to_tell": 1}, "mean_difference": 0.245, "mean_absolute_difference_as_percent_of_the_mean_size": 11.6, "mean_absolute_difference_in_changes_between_members_as_percent_of_their_mean_size": 53.0}, "B2GP-PLYP-D3(BJ) against ωB97M-V": {"on_each_member's_sign": {"agree": 4, "disagree": 0}, "on_each_pair's_order": {"agree": 5, "disagree": 0, "too_close_to_tell": 1}, "mean_difference": 0.2, "mean_absolute_difference_as_percent_of_the_mean_size": 8.7, "mean_absolute_difference_in_changes_between_members_as_percent_of_their_mean_size": 18.2}}}, {"quantity": "the threshold at 0 K of dissociative ionisation, in eV", "methods_and_checks": ["A threshold is the least energy that an electron has to bring for the parts at rest, with no barrier or resonance calculated, and a negative one means that the step gives out energy. Single points in PySCF, in a triple-zeta basis with diffuse functions (quadruple zeta for CCSD(T)), on ωB97X-D3(BJ) structures, with a shared spin–orbit shift and, unless the value is vertical, zero-point energy. A member may never have been made. Each ion has the lowest form that any start reached. Other isomers weren't searched for, and may lie lower. The check that follows covers only the members that are marked as within it. On 16 measured thresholds of dissociative ionisation (of halomethanes, three hydrides and three carbonyls), ωB97M-V is off by a mean of 0.25 eV (2.1%), which passes the limit of 3% that was set beforehand, as do its trends."], "members": [{"member": "e⁻ + Ti(C5Me5) → Ti⁺ + C5Me5 + 2 e⁻", "note": "The doublet of Ti(C5Me5) lies too close to its quartet to be sure of its spin.", "ωB97M-V": 9.74, "PBE0-D3(BJ)": 9.97, "r²SCAN-D4": 9.94, "B2GP-PLYP-D3(BJ)": 10.13}, {"member": "e⁻ + Ti(C5Me5)(OMe) → Ti(OMe)⁺ + C5Me5 + 2 e⁻", "ωB97M-V": 10.36, "PBE0-D3(BJ)": 10.36, "r²SCAN-D4": 10.22, "B2GP-PLYP-D3(BJ)": 10.55}, {"member": "e⁻ + Ti(C5Me5)(OMe)2 → Ti(OMe)2⁺ + C5Me5 + 2 e⁻", "ωB97M-V": 10.24, "PBE0-D3(BJ)": 10.19, "r²SCAN-D4": 10.12, "B2GP-PLYP-D3(BJ)": 10.37}, {"member": "e⁻ + Ti(C5Me5)(OMe)3 → Ti(OMe)3⁺ + C5Me5 + 2 e⁻", "ωB97M-V": 9.62, "PBE0-D3(BJ)": 9.45, "r²SCAN-D4": 9.37, "B2GP-PLYP-D3(BJ)": 9.71}], "agreement": {"margin": 0.05, "all methods": {"on_each_member's_sign": {"agree": 4, "disagree": 0}, "on_each_pair's_order": {"agree": 6, "disagree": 0}}, "PBE0-D3(BJ) against ωB97M-V": {"on_each_member's_sign": {"agree": 4, "disagree": 0}, "on_each_pair's_order": {"agree": 6, "disagree": 0}, "mean_difference": 0.0025, "mean_absolute_difference_as_percent_of_the_mean_size": 1.1, "mean_absolute_difference_in_changes_between_members_as_percent_of_their_mean_size": 46.0}, "r²SCAN-D4 against ωB97M-V": {"on_each_member's_sign": {"agree": 4, "disagree": 0}, "on_each_pair's_order": {"agree": 6, "disagree": 0}, "mean_difference": -0.0775, "mean_absolute_difference_as_percent_of_the_mean_size": 1.8, "mean_absolute_difference_in_changes_between_members_as_percent_of_their_mean_size": 50.4}, "B2GP-PLYP-D3(BJ) against ωB97M-V": {"on_each_member's_sign": {"agree": 4, "disagree": 0}, "on_each_pair's_order": {"agree": 6, "disagree": 0}, "mean_difference": 0.2, "mean_absolute_difference_as_percent_of_the_mean_size": 2.0, "mean_absolute_difference_in_changes_between_members_as_percent_of_their_mean_size": 35.3}}}, {"quantity": "the threshold at 0 K of dissociative attachment, with the electron on what remains, in eV", "methods_and_checks": ["A threshold is the least energy that an electron has to bring for the parts at rest, with no barrier or resonance calculated, and a negative one means that the step gives out energy. Single points in PySCF, in a triple-zeta basis with diffuse functions (quadruple zeta for CCSD(T)), on ωB97X-D3(BJ) structures, with a shared spin–orbit shift and, unless the value is vertical, zero-point energy. A member may never have been made. Each ion has the lowest form that any start reached. Other isomers weren't searched for, and may lie lower. Thresholds of attachment aren't checked against measurements."], "members": [{"member": "e⁻ + Ti(C5Me5) → Ti⁻ + C5Me5", "note": "The doublet of Ti(C5Me5) lies too close to its quartet to be sure of its spin.", "ωB97M-V": 3.08, "PBE0-D3(BJ)": 3.17, "r²SCAN-D4": 3.0, "B2GP-PLYP-D3(BJ)": 3.43}, {"member": "e⁻ + Ti(C5Me5)(OMe) → Ti(OMe)⁻ + C5Me5", "ωB97M-V": 3.55, "PBE0-D3(BJ)": 3.65, "r²SCAN-D4": 3.62, "B2GP-PLYP-D3(BJ)": 3.86}, {"member": "e⁻ + Ti(C5Me5)(OMe)2 → Ti(OMe)2⁻ + C5Me5", "note": "In the reference determinant of B2GP-PLYP-D3(BJ), Ti(OMe)2⁻ is a mixture of spins (⟨S²⟩ is 1.08, against 0.75 for a pure doublet), which makes B2GP-PLYP-D3(BJ) less sure.", "ωB97M-V": 3.31, "PBE0-D3(BJ)": 3.42, "r²SCAN-D4": 3.45, "B2GP-PLYP-D3(BJ)": 3.64}, {"member": "e⁻ + Ti(C5Me5)(OMe)3 → Ti(OMe)3⁻ + C5Me5", "ωB97M-V": 2.79, "PBE0-D3(BJ)": 2.91, "r²SCAN-D4": 3.01, "B2GP-PLYP-D3(BJ)": 3.32}], "agreement": {"margin": 0.05, "all methods": {"on_each_member's_sign": {"agree": 4, "disagree": 0}, "on_each_pair's_order": {"agree": 5, "disagree": 0, "too_close_to_tell": 1}}, "PBE0-D3(BJ) against ωB97M-V": {"on_each_member's_sign": {"agree": 4, "disagree": 0}, "on_each_pair's_order": {"agree": 6, "disagree": 0}, "mean_difference": 0.105, "mean_absolute_difference_as_percent_of_the_mean_size": 3.3, "mean_absolute_difference_in_changes_between_members_as_percent_of_their_mean_size": 4.0}, "r²SCAN-D4 against ωB97M-V": {"on_each_member's_sign": {"agree": 4, "disagree": 0}, "on_each_pair's_order": {"agree": 5, "disagree": 0, "too_close_to_tell": 1}, "mean_difference": 0.0875, "mean_absolute_difference_as_percent_of_the_mean_size": 4.0, "mean_absolute_difference_in_changes_between_members_as_percent_of_their_mean_size": 38.6}, "B2GP-PLYP-D3(BJ) against ωB97M-V": {"on_each_member's_sign": {"agree": 4, "disagree": 0}, "on_each_pair's_order": {"agree": 6, "disagree": 0}, "mean_difference": 0.38, "mean_absolute_difference_as_percent_of_the_mean_size": 11.9, "mean_absolute_difference_in_changes_between_members_as_percent_of_their_mean_size": 27.1}}}]}